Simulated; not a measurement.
{"material": "Fm-3m LaBi(100) on P6/mmm YSi₂(11-20)", "family": "joints between two conductors", "design": {"substrate": "YSi2 P6/mmm", "film": "LaBi", "fit": 1}, "method": "One abrupt interface between two stoichiometric slabs in vacuum, at 0 K, with the film strained to the substrate. Indices are on the axes of each space group's standard setting. Each crystal was relaxed beforehand in r²SCAN+rVV10 in VASP. The learned potential PET-MAD ranked its faces and endings, and with D3 chose the arrangement, and but for magnetic metals and some other magnets set the film's thinning and inner displacements and each slab's far face, which DFT holds as they are. r²SCAN+rVV10 in our DFT code (PAW, 480 eV, dipole correction) relaxed up to 6 Å on each side of the interface, and the same atoms of each slab alone, for up to three pairs of endings. The values are those of the pair with the highest work of separation less the cost of its two cuts, which is the potential's less what the bare slabs gain in DFT.", "check_against_measurements": {"summary": "The works were compared with published values for 30 pairs. The 6 pairs of solid elements, whose values rest on estimated surface energies, were 0.27 J/m² off (root mean square), but the 24 of a metal on a carbide, nitride or boride, mostly measured as liquid drops and then raised by 28% (the median by which the solid metals' calculated surface energies exceed their liquids' measured surface tensions), were 1.3 J/m² too high on average, and their differences hardly beat predicting none (1.15 against 1.26 J/m²). The work functions of 41 faces, nearly all of elements, were 0.31 eV off, and 0.11 eV too low on average. Works between other compounds, and the distance, are unchecked. About a fifth of the library was added after this comparison: most of its magnets, ordered alloys and semimetals, every crystal of over 24 atoms, and those with Pr, Nd or a noble gas.", "properties": {"work of separation": {"bar": "missed, with an error in a change of 1.18 J/m², against a bar of 0.45 and 1.44 for predicting no change", "least_change_taken_as_resolved": "1.45 J/m²"}, "contact potential": {"bar": "missed, with an error in a change of 0.41 eV, against a bar of 0.30 and 0.82 for predicting no change", "least_change_taken_as_resolved": "0.45 eV"}}}, "warnings": ["Nothing tests how far the two crystals would react in time, or whether this interface could be grown. Other faces, endings or oxygen contents can give very different values."], "caution": "Some of these results are doubtful; see the notes after them.", "substrate": {"formula": "YSi2", "space_group": "P6/mmm", "lattice_lengths_A": [4.067, 4.067, 3.975], "face": "(11-20)", "cells_in_the_ending": 1, "outer_planes_before_relaxing": "YSi₂, YSi₂ at 2.0 Å", "on_the_relaxed_bare_face": "each element's outermost atom lies at a depth of 0.0 Å for Si and 0.2 Å for Y", "bare_work_function_eV": 3.77}, "film": {"formula": "LaBi", "space_group": "Fm-3m", "lattice_lengths_A": [6.63, 6.63, 6.63], "face": "(100)", "cells_in_the_ending": 1, "outer_planes_before_relaxing": "LaBi, LaBi at 3.3 Å", "on_the_relaxed_bare_face": "each element's outermost atom lies at a depth of 0.0 Å for Bi and 0.2 Å for La", "note": "The lattice lengths are the unstrained crystal's, and the bare levels the strained film's.", "bare_work_function_eV": 3.88}, "fit": "6 cells of LaBi(100) on 5 of YSi₂(11-20), with [03-1] along [1-10-2], in 140.0 Å² and 138 atoms; the film is strained by +4.8% and +1.3% in the plane and −0.7% along its normal", "values": {"work_of_separation_J_per_m2": 0.94, "shortest_distance_across_A": 2.99, "contact_potential_eV": 0.12}, "standard_errors": {"contact_potential_eV": 0.08}, "definitions": {"work_of_separation_J_per_m2": "The energy to part the interface into two relaxed slabs, with the film still strained.", "shortest_distance_across_A": "The shortest distance between an atom of the substrate and one of the film.", "contact_potential_eV": "The film's work function less the substrate's, on the bare faces that join.", "standard_errors": "Rough allowances for tied endings, a field in a slab, charge in r²SCAN's bands or a semimetal's gap on the k-mesh. They aren't statistical, and leave out the method's own error."}, "search": ["the learned potential PET-MAD, with D3's dispersion, relaxed 32 placings, and has a work of separation of 1.14 J/m² for this one", "YSi₂ ends, before relaxing and in one cell of its face, in YSi₂, YSi₂ at 2.0 Å", "LaBi ends, before relaxing and in one cell of its face, in LaBi, LaBi at 3.3 Å"], "other_endings": [], "bonding": "shortest distance across 2.99 Å (Bi–Si, the film's atom first); contacts within 1.17 times their covalent radii and 0.7 Å of both atoms' shortest: Bi–Si 0.7 per nm² at 2.99 Å, La–Si 8.6 per nm² at 3.05–3.59 Å, Bi–Y 4.3 per nm² at 3.32–3.80 Å, La–Y 3.6 per nm² at 3.70–3.78 Å", "structure": {"cell_A": [[-7.951, 7.044, 0.0], [-11.926, -7.044, 0.0], [0.0, 0.0, 35.84]], "symbols": "Y Si Si Y Si Si Y Si Si Y Si Si Y Si Si Y Si Si Y Si Si Y Si Si Y Si Si Y Si Si Y Si Si Y Si Si Y Si Si Y Si Si Y Si Si Y Si Si Y Si Si Y Si Si Y Si Si Y Si Si Y Si Si Y Si Si Y Si Si Y Si Si Y Si Si Y Si Si Y Si Si Y Si Si Y Si Si Y Si Si La Bi La Bi La Bi La Bi La Bi La Bi La Bi La Bi La Bi La Bi La Bi La Bi La Bi La Bi La Bi La Bi La Bi La Bi La Bi La Bi La Bi La Bi La Bi La Bi", "substrate_atoms": 90, "positions_from_the_learned_potential_A": [[-7.96, -3.51, 6.81], [-13.91, 1.23, 6.54], [-5.97, -1.22, 6.55], [-15.9, 0.01, 8.6], [-5.97, -2.31, 8.63], [-13.92, 2.32, 8.63], [-7.95, -3.52, 10.66], [-13.92, 1.17, 10.65], [-5.96, -1.16, 10.65], [-15.91, 0.01, 12.66], [-5.95, -2.39, 12.63], [-13.89, 2.32, 12.68], [-7.94, -3.56, 14.63], [-13.89, 1.19, 14.74], [-5.92, -1.18, 14.62], [-15.98, 0.0, 16.51], [-6.07, -2.37, 16.63], [-14.05, 2.28, 16.91], [-11.93, 3.53, 6.81], [-9.94, 1.23, 6.54], [-9.94, 5.83, 6.55], [-11.93, 0.01, 8.6], [-9.94, 4.73, 8.63], [-9.94, 2.32, 8.63], [-11.93, 3.53, 10.66], [-9.94, 1.17, 10.65], [-1.98, -1.16, 10.65], [-11.92, -0.01, 12.66], [-9.95, 4.69, 12.67], [-9.93, 2.35, 12.65], [-11.91, 3.47, 14.71], [-9.93, 1.19, 14.68], [-9.96, 5.82, 14.73], [-11.87, -0.01, 16.59], [-10.07, 4.7, 16.85], [-9.93, 2.29, 16.78], [-7.96, 3.53, 6.81], [-5.96, 1.23, 6.54], [-17.89, -1.22, 6.55], [-7.95, 0.01, 8.6], [-5.97, 4.73, 8.63], [-5.97, 2.32, 8.63], [-7.95, 3.53, 10.66], [-5.96, 1.17, 10.65], [-17.89, -1.16, 10.65], [-7.93, 0.01, 12.65], [-5.97, 4.7, 12.66], [-5.95, 2.36, 12.66], [-7.95, 3.52, 14.69], [-5.94, 1.23, 14.7], [-17.9, -1.2, 14.7], [-7.88, 0.01, 16.46], [-5.97, 4.7, 16.81], [-5.9, 2.34, 16.84], [-15.91, -3.51, 6.81], [-1.99, 1.23, 6.54], [-13.92, -1.22, 6.55], [-3.98, 0.01, 8.6], [-13.92, -2.31, 8.63], [-13.92, -4.72, 8.63], [-15.9, -3.52, 10.66], [-1.99, 1.17, 10.65], [-13.91, -1.16, 10.65], [-3.97, 0.01, 12.65], [-13.93, -2.33, 12.67], [-13.92, -4.67, 12.65], [-15.91, -3.48, 14.7], [-2.0, 1.2, 14.68], [-13.91, -1.18, 14.71], [-3.98, 0.04, 16.56], [-13.88, -2.21, 16.88], [-13.78, -4.64, 16.69], [-11.93, -3.51, 6.81], [-9.94, -5.81, 6.54], [-9.94, -1.22, 6.55], [-11.93, -7.04, 8.6], [-9.94, -2.31, 8.63], [-9.94, -4.72, 8.63], [-11.93, -3.52, 10.66], [-17.89, 1.17, 10.65], [-9.94, -1.16, 10.65], [-0.03, -0.0, 12.66], [-9.93, -2.35, 12.65], [-9.96, -4.68, 12.64], [-11.94, -3.45, 14.66], [-9.98, -5.86, 14.64], [-9.92, -1.18, 14.66], [-7.99, 7.01, 16.51], [-9.85, -2.29, 16.73], [-9.96, -4.71, 16.67], [-11.05, 2.01, 29.14], [-9.39, -0.93, 29.3], [-8.06, 3.77, 26.04], [-11.06, 2.0, 25.96], [-10.98, 2.03, 22.72], [-8.07, 3.76, 22.56], [-8.05, 3.66, 18.98], [-11.06, 1.73, 19.48], [-7.74, -3.86, 29.14], [-14.03, 0.24, 29.3], [-4.75, -2.1, 26.04], [-7.74, -3.87, 25.96], [-7.67, -3.85, 22.76], [-4.73, -2.1, 22.64], [-4.7, -2.42, 19.28], [-7.72, -3.92, 19.56], [-12.37, -2.69, 29.14], [-10.72, -5.63, 29.3], [-9.39, -0.93, 26.04], [-12.38, -2.69, 25.96], [-12.44, -2.68, 22.74], [-9.39, -0.93, 22.8], [-9.4, -1.1, 19.64], [-12.39, -2.54, 19.49], [-17.01, -1.51, 29.14], [-3.43, 2.59, 29.3], [-14.02, 0.24, 26.04], [-17.02, -1.52, 25.96], [-17.07, -1.53, 22.7], [-14.04, 0.25, 22.78], [-14.06, 0.27, 19.59], [-17.11, -1.19, 19.43], [-1.77, -0.34, 29.14], [-8.07, 3.77, 29.3], [-10.71, -5.63, 26.04], [-1.78, -0.35, 25.96], [-1.79, -0.34, 22.62], [-10.76, -5.62, 22.77], [-10.73, -5.37, 19.59], [-1.82, -0.21, 19.3], [-6.41, 0.84, 29.14], [-4.76, -2.1, 29.3], [-3.42, 2.59, 26.04], [-6.42, 0.83, 25.96], [-6.37, 0.86, 22.66], [-3.47, 2.61, 22.57], [-3.58, 2.96, 19.08], [-6.38, 0.6, 19.33]], "relaxed_positions_A": [[-7.96, -3.51, 6.81], [-13.91, 1.23, 6.54], [-5.97, -1.22, 6.55], [-15.9, 0.01, 8.6], [-5.97, -2.31, 8.63], [-13.92, 2.32, 8.63], [-7.95, -3.52, 10.66], [-13.92, 1.17, 10.65], [-5.96, -1.16, 10.65], [-15.92, -0.01, 12.62], [-5.96, -2.38, 12.64], [-13.9, 2.33, 12.66], [-7.94, -3.54, 14.61], [-13.91, 1.18, 14.7], [-5.92, -1.18, 14.64], [-15.97, -0.05, 16.48], [-6.1, -2.38, 16.66], [-14.06, 2.27, 16.84], [-11.93, 3.53, 6.81], [-9.94, 1.23, 6.54], [-9.94, 5.83, 6.55], [-11.93, 0.01, 8.6], [-9.94, 4.73, 8.63], [-9.94, 2.32, 8.63], [-11.93, 3.53, 10.66], [-9.94, 1.17, 10.65], [-1.98, -1.16, 10.65], [-11.92, 0.0, 12.62], [-9.96, 4.68, 12.67], [-9.92, 2.36, 12.64], [-11.92, 3.48, 14.67], [-9.93, 1.19, 14.66], [-9.95, 5.84, 14.71], [-11.88, 0.02, 16.56], [-10.1, 4.67, 16.8], [-9.93, 2.29, 16.77], [-7.96, 3.53, 6.81], [-5.96, 1.23, 6.54], [-17.89, -1.22, 6.55], [-7.95, 0.01, 8.6], [-5.97, 4.73, 8.63], [-5.97, 2.32, 8.63], [-7.95, 3.53, 10.66], [-5.96, 1.17, 10.65], [-17.89, -1.16, 10.65], [-7.92, 0.01, 12.62], [-5.99, 4.68, 12.64], [-5.93, 2.35, 12.66], [-7.95, 3.51, 14.65], [-5.94, 1.21, 14.71], [-17.91, -1.2, 14.67], [-7.89, 0.05, 16.45], [-5.99, 4.71, 16.78], [-5.86, 2.36, 16.84], [-15.91, -3.51, 6.81], [-1.99, 1.23, 6.54], [-13.92, -1.22, 6.55], [-3.98, 0.01, 8.6], [-13.92, -2.31, 8.63], [-13.92, -4.72, 8.63], [-15.9, -3.52, 10.66], [-1.99, 1.17, 10.65], [-13.91, -1.16, 10.65], [-3.97, -0.0, 12.63], [-13.94, -2.34, 12.65], [-13.91, -4.67, 12.65], [-15.9, -3.49, 14.67], [-2.01, 1.19, 14.67], [-13.92, -1.18, 14.68], [-3.97, 0.04, 16.53], [-13.85, -2.24, 16.85], [-13.74, -4.65, 16.7], [-11.93, -3.51, 6.81], [-9.94, -5.81, 6.54], [-9.94, -1.22, 6.55], [-11.93, -7.04, 8.6], [-9.94, -2.31, 8.63], [-9.94, -4.72, 8.63], [-11.93, -3.52, 10.66], [-17.89, 1.17, 10.65], [-9.94, -1.16, 10.65], [-0.02, 0.0, 12.62], [-9.94, -2.35, 12.64], [-9.94, -4.67, 12.63], [-11.94, -3.48, 14.64], [-9.98, -5.87, 14.62], [-9.92, -1.17, 14.65], [-7.98, 6.98, 16.48], [-9.85, -2.3, 16.72], [-9.93, -4.72, 16.66], [-11.06, 2.02, 29.19], [-9.4, -0.92, 29.34], [-8.07, 3.78, 26.08], [-11.07, 2.01, 26.0], [-11.0, 2.04, 22.76], [-8.07, 3.77, 22.62], [-8.05, 3.68, 19.0], [-11.07, 1.76, 19.48], [-7.75, -3.85, 29.19], [-14.04, 0.26, 29.34], [-4.76, -2.09, 26.08], [-7.75, -3.86, 26.0], [-7.71, -3.85, 22.8], [-4.73, -2.09, 22.73], [-4.66, -2.33, 19.37], [-7.72, -3.89, 19.57], [-12.38, -2.67, 29.19], [-10.73, -5.61, 29.34], [-9.4, -0.92, 26.08], [-12.39, -2.68, 26.0], [-12.44, -2.67, 22.78], [-9.39, -0.92, 22.85], [-9.4, -1.08, 19.67], [-12.4, -2.55, 19.51], [-17.02, -1.5, 29.19], [-3.44, 2.61, 29.34], [-14.03, 0.26, 26.08], [-17.03, -1.51, 26.0], [-17.07, -1.53, 22.74], [-14.04, 0.26, 22.84], [-14.06, 0.29, 19.63], [-17.05, -1.22, 19.47], [-1.78, -0.32, 29.19], [-8.08, 3.78, 29.34], [-10.72, -5.61, 26.08], [-1.79, -0.33, 26.0], [-1.8, -0.33, 22.67], [-10.75, -5.61, 22.83], [-10.75, -5.41, 19.63], [-1.78, -0.21, 19.34], [-6.42, 0.85, 29.19], [-4.77, -2.09, 29.34], [-3.43, 2.61, 26.08], [-6.43, 0.84, 26.0], [-6.38, 0.87, 22.7], [-3.47, 2.62, 22.66], [-3.57, 2.86, 19.15], [-6.42, 0.61, 19.37]], "largest_force_eV_per_A": 0.041}, "notes_on_the_results": {"warnings": ["LaBi has few states at its Fermi level, which its faces, strain or doping can therefore move, and it's calculated without spin–orbit coupling. On this k-mesh its slab shows a gap of 0.17 eV, within which that level is unsure, and the standard errors allow half of it."]}, "run_times": ["structure search with the learned potential PET-MAD and D3 (138 atoms): 210 s on 16 vCPUs (AMD EPYC).", "r²SCAN+rVV10 relaxation of a slab in our DFT code, 3 runs (48 to 138 atoms): 61 to 363 s each on 16 vCPUs (AMD EPYC).", "r²SCAN+rVV10 single point of a slab in our DFT code (138 atoms): 472 s on 60 vCPUs (Intel Xeon).", "r²SCAN+rVV10 single point of a slab in our DFT code, 2 runs (48 to 90 atoms): 128 to 160 s each on 16 vCPUs (AMD EPYC)."]}